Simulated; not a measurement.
{"formula": "CrAu6In", "space_group": "P4/mmm", "property": "relaxed structure and formation energy", "method": {"name": "r²SCAN", "program": "dft", "known_error": "On magnetic metals in our tests, it missed measured formation enthalpies by 0.08 eV per atom and volumes by 2% on average. Its competing phases and elements may have used any of our builds. Put on one zero, their energies agreed within 0.13 meV per atom in nine of ten, but about one magnetic run in fifty ended in another state."}, "notes": ["A learned potential took the relaxation's first steps, and DFT finished it. No distortion of lower symmetry was looked for, except any that an order of spins or orbitals brings, so the crystal may be unstable against one.", "The values with spin–orbit coupling rest on a further run, with no atom moved and the spins started along c. All the others leave it out.", "The hull is built from a list of measured and predicted phases of these elements, in the same method. Most of those were relaxed by a learned potential and then loosely by DFT, which in a few left the potential's cell as it was.", "In our tests the cohesive energies of 22 transition metals missed by 0.4 eV per atom on average, and a compound carries its elements' errors in proportion.", "The states at the Fermi level are averaged over about 0.1 eV.", "A label such as Au1 counts that element's sites, in the structure's order.", "Our list of phases has no other structure of this formula, so none was compared.", "r²SCAN puts the magnetic metals Cr, Fe and Co too low in energy beside many of their compounds, so one that has been made can seem unstable, most of all where that element is among its competing phases. In our tests, the formation energies of CoSb, Co₂P, Zr₂Co, HfCo₂, FeGe, FeSi and Cr₃Si lay about 0.1 to 0.2 eV per atom above measured ones, but those of Pt's alloys with Cr or Fe (CrPt₃, FePt, FePt₃ and Fe₃Pt) lay about as far below.", "r²SCAN can give a metal moments that are too large, or that the real one lacks, and can choose the wrong order."], "values": {"formation_energy_eV_per_atom": -0.089, "energy_above_hull_meV_per_atom": 31, "cohesive_energy_eV_per_atom": 3.39, "band_gap_eV": 0.0, "states_at_fermi_level_per_eV_per_atom": 0.3, "unenhanced_sommerfeld_coefficient_mJ_per_K2_per_mol_of_atoms": 0.7, "density_g_per_cm3": 15.75, "volume_Å3_per_atom": 17.77, "magnetic_order": "antiferromagnetic", "kind_of_order_is_decided_in_this_method": true, "net_moment_μB_per_formula_unit": 0.0, "formation_energy_with_spin_orbit_eV_per_atom": -0.093, "band_gap_with_spin_orbit_eV": 0.0, "states_at_fermi_level_with_spin_orbit_per_eV_per_atom": 0.32, "dimensions_of_bonding": 3, "is_polar": false, "nearest_neighbours_Å": {"Au–Au": 2.88, "Cr–Au": 2.88, "Au–In": 2.93}, "neighbours": {"Cr": "12 Au (8 at 2.88 and 4 at 2.93 Å) [cuboctahedron]", "Au1": "8 Au at 2.88 Å and 4 Cr at 2.93 Å [cuboctahedron]", "Au2": "4 In at 2.93 Å and 8 Au at 2.97 Å [cuboctahedron]", "Au3": "2 Cr at 2.88 Å, 8 Au (2 at 2.88, 4 at 2.93 and 2 at 2.97 Å) and 2 In at 2.97 Å [cuboctahedron]", "In": "12 Au (4 at 2.93 and 8 at 2.97 Å) [cuboctahedron]"}, "lowest_mixture_of_other_formulas": [{"formula": "CrAu4", "space_group": "I4/m", "share_of_atoms": 0.625, "formation_energy_eV_per_atom": -0.08, "structure_is_from": "the Materials Project"}, {"formula": "Au10In3", "space_group": "P6_3/m", "share_of_atoms": 0.232, "formation_energy_eV_per_atom": -0.131, "structure_is_from": "the Materials Project"}, {"formula": "AuIn", "space_group": "Cmcm", "share_of_atoms": 0.143, "formation_energy_eV_per_atom": -0.28, "structure_is_from": "our own calculations"}], "energy_above_that_mixture_meV_per_atom": 31}, "structure": {"cell": {"a": 4.148, "c": 8.26}, "sites": [["Cr", "1a", 0, 0, 0], ["Au", "1c", 0.5, 0.5, 0], ["Au", "1d", 0.5, 0.5, 0.5], ["Au", "4i", 0, 0.5, 0.2423], ["In", "1b", 0, 0, 0.5]], "relaxed_in": "r²SCAN", "before_relaxation": {"source": "a calculated one from the Alexandria database", "space_group": "P4/mmm", "cell": {"a": 4.194, "c": 8.293}, "sites": [["Cr", "1a", 0, 0, 0], ["Au", "1c", 0.5, 0.5, 0], ["Au", "1d", 0.5, 0.5, 0.5], ["Au", "4i", 0, 0.5, 0.2415], ["In", "1b", 0, 0, 0.5]]}}, "notes_on_the_results": {"notes": ["The formation energy is relative to antiferromagnetic bcc Cr, fcc Au and tetragonal In.", "Its electrons could fill whole bands, but these overlap the next by at least 1.49 eV."]}, "run_times": {"relaxation_and_ground_state": ["The learned potential PET-OMat, first guess at the structure, which DFT may not use (8 atoms): 8 s on 4 vCPUs (Intel Xeon).", "r²SCAN single point, 8 runs (spin-polarised): from 12 s (8 atoms, 64 k-points) to 55 s (8 atoms, 576 k-points) on 4 vCPUs (Intel Xeon), summing to 4.5 min.", "r²SCAN single point, 3 runs (16 atoms, spin-polarised): from 7 s (108 k-points, light settings) to 37 s (288 k-points) on 16 vCPUs, summing to 52 s.", "r²SCAN relaxation (8 atoms, 294 k-points, spin-polarised, 5 steps): 12 s on 16 vCPUs (Intel Xeon).", "r²SCAN single point with band energies (16 atoms, 288 k-points, bands at 102 k-points, spin-polarised): 43 s on 16 vCPUs (AMD EPYC).", "r²SCAN single point with density of states (16 atoms, 98 k-points, 784-point k-mesh for the density of states, spin-polarised): 34 s on 16 vCPUs (Intel Xeon).", "r²SCAN+SOC single point with density of states (16 atoms, 98 k-points, 784-point k-mesh for the density of states): 3.2 min on 16 vCPUs (Intel Xeon).", "Together these used 1.8 vCPU-hours."]}}